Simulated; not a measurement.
{"formula": "VOF3", "space_group": "P2_1/c", "property": "refractive index and optical absorption", "method": {"name": "r²SCAN+rVV10 by independent particles, moved to HSE06's gap, without excitons, local fields, phonons or spin–orbit coupling", "program": "dft", "known_error": "In our tests on 54 crystals with direct gaps over 1.2 eV, it missed the refractive index measured below the gap by 3% on average, while Abbe numbers were about a quarter too high, and absorption near the edge was often only half the measured."}, "notes": ["Local fields would lower the index and the absorption most for light polarised perpendicular to its layers. In our tests on four layered semiconductors, that index less the one within the layers was 0.2 to 0.6 too high, so a large birefringence may be half the real one, and a small one many times too small or of the wrong sign.", "The onsets share the error of HSE06's gap. In our tests on 35 oxides of early transition metals to which it gave over 4 eV, HSE06's gap was always wider than the measured one, mostly an edge of absorption, by 1.0 eV on average.", "Coordinates of k are in the reciprocal axes of the conventional cell.", "The remaining notes are on the crystal's structure and ground state.", "A crystal with this formula and space group has been made, but this one began from another, predicted structure, and needn't have the same arrangement of atoms.", "In our tests on thirteen oxides of pentavalent V, the gap in r²SCAN was from 13% narrower than the measured one to 30% wider, and more often wider."], "caution": "The crystal's structure or ground state is in some doubt; see the notes after the results.", "structure": {"cell": {"a": 4.445, "b": 4.615, "c": 12.295, "beta": 111.15}, "sites": [["V", "4e", 0.1979, 0.2038, 0.1772], ["O", "4e", 0.4583, 0.5513, 0.694], ["F", "4e", 0.067, 0.0791, 0.2975], ["F", "4e", 0.1521, 0.578, 0.4256], ["F", "4e", 0.2897, 0.0632, 0.584]], "relaxed_in": "r²SCAN+rVV10", "starting_structure": "a calculated one from the Materials Project"}, "values": {"refractive_index_at_long_wavelengths": 1.93, "electronic_permittivity": 3.74, "refractive_index_at_589_nm": 1.99, "refractive_index_at_589_nm_by_polarisation": {"along c": 1.83, "along b": 2.05, "perpendicular to the bc plane": 2.1}, "birefringence_at_long_wavelengths": 0.239, "birefringence_at_589_nm": 0.269, "abbe_number": 22, "onset_of_direct_absorption_at_1_per_μm_eV": 4.55, "onset_above_band_gap_eV": 0.08, "onset_of_direct_absorption_at_10_per_μm_eV": 4.87, "direct_absorption_at_589_nm_per_μm": 0, "efficiency_of_an_ideal_solar_cell_0.5_μm_thick_by_direct_absorption_percent": 0.0}, "ground_state": {"method": "r²SCAN+rVV10", "program": "dft", "energy_above_hull_meV_per_atom": 33, "magnetic_order": "none"}, "notes_on_the_results": {"notes": ["Every transition is moved up by 1.31 eV, which makes the least direct gap 4.55 eV, as in HSE06. The band gap in HSE06 is 4.47 eV, and without phonons nothing is absorbed between the two.", "The transition across r²SCAN+rVV10's least direct gap, at a point near k = (0.25, 0, −0.67), is weak: its Kane energy 2|p|²/m is 0.06 eV, as a mean over polarisations. Several states lie at each end, and the Kane energy is summed over those at one end. The first transition at that point whose mean Kane energy is 1 eV or more lies 1.12 eV higher.", "Some polarisation reaches 1 per μm at 4.55 eV, and at 4.76 eV all of them do, a spread of 0.21 eV. The first polarisation lies along b and the last nearly perpendicular to the ab plane, 90° apart.", "Up to 12 eV, the mean ε₂, smoothed, has peaks of 8.5 at 5.9 eV and 4.6 at 9.2 eV.", "The remaining notes are on the crystal's structure and ground state.", "The crystal lies 33 meV per atom above another structure of this formula, one from our own calculations in space group P2_1/c too but with its atoms arranged differently."]}, "run_times": {"this_property": ["HSE06 single point with band energies (20 atoms, 30 k-points, bands at 8 k-points): 26 s on 16 vCPUs (AMD EPYC).", "r²SCAN+rVV10 single point with independent-particle optics, 2 runs (20 atoms, 72 k-points): 33 s (1 k-point for the optics, 50 empty bands) and 7.1 min (74 empty bands) on 4 vCPUs (AMD EPYC).", "Together these used 38 vCPU-minutes."]}}